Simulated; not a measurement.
{"formula": "SrCoSeO6", "space_group": "C2", "property": "band gap and magnetic moments under pressure", "method": {"name": "r²SCAN+U (U = 2.3 eV on Co), from cells of slightly less and more volume with the shape and atoms relaxed, at 0 K", "program": "dft", "known_error": "In our tests of r²SCAN on nine mostly stiff crystals without moments, the gap's dE/d ln V was on average 1.0 eV from the measured one and its dE/dP 7 meV per GPa, though a soft crystal's error per GPa can be many times that, and those tests say nothing of a magnet's slopes."}, "notes": ["The remaining notes are on the crystal's structure and ground state.", "The crystal's structure is within 0.1 Å of space group P312.", "In our tests on oxides, the gap in r²SCAN with a U missed measured ones by 0.5 eV on average, and was about as often too wide as too narrow.", "r²SCAN+U can choose the wrong magnetic order, or give one to a crystal that really has none.", "With a U, an order of the d orbitals can distort a crystal far more than it really does."], "caution": "Some of these results are doubtful; see the notes after them.", "structure": {"cell": {"a": 4.886, "b": 8.361, "c": 5.428, "beta": 90.7}, "sites": [["Sr", "2a", 0, 0, 0], ["Co", "2b", 0, 0.3296, 0.5], ["Se", "2b", 0, 0.6683, 0.5], ["O", "4c", 0.1179, 0.5067, 0.689], ["O", "4c", 0.1824, 0.808, 0.6902], ["O", "4c", 0.1986, 0.1918, 0.6909]], "relaxed_in": "r²SCAN+U (U = 2.3 eV on Co)", "starting_structure": "a calculated one from the Alexandria database"}, "values": {"gap_slope_with_pressure_meV_per_GPa": -8.6, "gap_slope_with_log_volume_eV": 0.98, "least_direct_gap_slope_with_log_volume_eV": 0.98, "log_moment_slope_with_log_volume": 0.73, "hydrostatic_bulk_modulus_GPa": 114}, "ground_state": {"method": "r²SCAN+U", "program": "dft", "energy_above_hull_meV_per_atom": 135, "band_gap_eV": 1.61, "magnetic_order": "ferromagnetic", "kind_of_order_is_decided_in_this_method": false}, "notes_on_the_results": {"notes": ["With 2% less and more volume (steps of 0.02 in ln V), and the shape and atoms relaxed, in the same magnetic order, the pressure changes by +2.39 and −2.16 GPa, which is a bulk modulus of 114 GPa. Each 1% of volume changes a by 0.21%, b by 0.23% and c by 0.57%, and the angles too.", "The r²SCAN+U gap changes by −19 meV when squeezed and by +20 meV when stretched, so dE/d ln V is 0.98 eV and dE/dP is −8.6 meV per GPa.", "The gap stays direct, so the least direct gap has nearly the same slope.", "The integral of the spin density's size, which is 0.15 μB per atom, changes by −1.39% when squeezed and by +1.53% when stretched, so d ln m/d ln V is 0.73. The net moment doesn't change.", "A slope of under 1 eV in the volume is within the method's error, so even its sign is unsure.", "The remaining notes are on the crystal's structure and ground state.", "The crystal's relaxation began in space group P312 with 9 atoms in the primitive cell, and didn't keep that symmetry.", "The magnetic order is undecided, since the lowest states are too close to rank with confidence.", "The gap depends on the order: in r²SCAN+U and on the same k-points, another state, with opposed spins and no net moment, has a gap that is 0.10 eV wider."]}, "run_times": {"this_property": ["r²SCAN+U relaxation in a fixed cell, 7 runs (9 atoms, 360 k-points, spin-polarised): from 18 s (1 step) to 56 s (7 steps) on 16 vCPUs (AMD EPYC), summing to 4.6 min.", "r²SCAN+U single point with band energies, 3 runs (9 atoms, 360 k-points, bands at 78 k-points, spin-polarised): 19 to 23 s each on 16 vCPUs, summing to 62 s.", "Together these used 91 vCPU-minutes."]}}